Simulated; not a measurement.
{"formula": "LaMg11Cu", "space_group": "C2/m", "property": "relaxed structure and formation energy", "method": {"name": "r²SCAN", "program": "dft", "known_error": "On alloys and other crystals with few anions or none in our tests, it missed measured formation enthalpies by 0.05 eV per atom and volumes by 1.5% on average. Its competing phases and elements may have used any of our builds. Put on one zero, their energies agreed within 0.13 meV per atom in nine of ten, but about one magnetic run in fifty ended in another state."}, "notes": ["A learned potential took the relaxation's first steps, and DFT finished it. No distortion of lower symmetry was looked for, except any that an order of spins or orbitals brings, so the crystal may be unstable against one.", "The hull is built from a list of measured and predicted phases of these elements, in the same method. Most of those were relaxed by a learned potential and then loosely by DFT, which in a few left the potential's cell as it was.", "In our tests the cohesive energies of 22 transition metals missed by 0.4 eV per atom on average, and a compound carries its elements' errors in proportion.", "The states at the Fermi level are averaged over about 0.1 eV.", "A label such as Mg1 counts that element's sites, in the structure's order.", "The formation energy is relative to double hcp La, hcp Mg and fcc Cu.", "Our list of phases has no other structure of this formula, so none was compared."], "values": {"formation_energy_eV_per_atom": -0.07, "energy_above_hull_meV_per_atom": 19, "cohesive_energy_eV_per_atom": 2.12, "band_gap_eV": 0.0, "states_at_fermi_level_per_eV_per_atom": 0.38, "unenhanced_sommerfeld_coefficient_mJ_per_K2_per_mol_of_atoms": 0.9, "density_g_per_cm3": 2.64, "volume_Å3_per_atom": 22.77, "magnetic_order": "none", "dimensions_of_bonding": 3, "is_polar": false, "nearest_neighbours_Å": {"Mg–Cu": 2.81, "Mg–Mg": 2.85, "La–Mg": 3.57}, "neighbours": {"La": "18 Mg at 3.57 to 3.88 Å and 2 Cu at 3.90 Å", "Mg1": "2 Cu at 2.85 Å, 8 Mg (4 at 2.94 and 4 at 3.03 Å) and 2 La at 3.84 Å [icosahedron]", "Mg2": "10 Mg at 2.85 to 3.20 Å and 2 La at 3.88 Å [icosahedron]", "Mg3": "1 Cu at 2.81 Å, 9 Mg at 2.94 to 3.39 Å and 2 La at 3.57 and 3.63 Å [distorted icosahedron]", "Mg4": "12 Mg at 3.03 to 3.64 Å, 1 Cu at 3.04 Å and 1 La at 3.58 Å", "Cu": "10 Mg (4 at 2.81, 2 at 2.85 and 4 at 3.04 Å) and 2 La at 3.90 Å [icosahedron]"}, "lowest_mixture_of_other_formulas": [{"formula": "La2Mg17", "space_group": "P6_3/mmc", "share_of_atoms": 0.626, "formation_energy_eV_per_atom": -0.093, "structure_is_from": "the Materials Project"}, {"formula": "Mg2Cu", "space_group": "Fddd", "share_of_atoms": 0.231, "formation_energy_eV_per_atom": -0.095, "structure_is_from": "the Materials Project"}, {"formula": "LaMg12", "space_group": "I4/mmm", "share_of_atoms": 0.143, "formation_energy_eV_per_atom": -0.069, "structure_is_from": "the Materials Project"}], "energy_above_that_mixture_meV_per_atom": 19}, "structure": {"cell": {"a": 5.694, "b": 14.446, "c": 7.679, "beta": 110.38}, "sites": [["La", "2a", 0, 0, 0], ["Mg", "2c", 0, 0, 0.5], ["Mg", "4e", 0.25, 0.25, 0], ["Mg", "8j", 0.0977, 0.3961, 0.2233], ["Mg", "8j", 0.1833, 0.1717, 0.3593], ["Cu", "2d", 0, 0.5, 0.5]], "relaxed_in": "r²SCAN", "before_relaxation": {"source": "a calculated one from the Alexandria database", "space_group": "C2/m", "cell": {"a": 5.697, "b": 14.498, "c": 7.683, "beta": 109.95}, "sites": [["La", "2a", 0, 0, 0], ["Mg", "2c", 0, 0, 0.5], ["Mg", "4e", 0.25, 0.25, 0], ["Mg", "8j", 0.0968, 0.3962, 0.2224], ["Mg", "8j", 0.181, 0.1725, 0.3588], ["Cu", "2d", 0, 0.5, 0.5]]}}, "notes_on_the_results": {"notes": ["The relaxed crystal is itself among the listed phases, one from Alexandria.", "No moments survive from a start with parallel spins."]}, "run_times": {"relaxation_and_ground_state": ["The learned potential PET-MAD, first guess at the structure, which DFT may not use (13 atoms): 16 s on 4 vCPUs (AMD EPYC).", "r²SCAN single point, 2 runs (13 atoms): 12 s (120 k-points, light settings) and 16 s (36 k-points, spin-polarised) on 4 vCPUs (AMD EPYC).", "r²SCAN single point, 2 runs (13 atoms): 9 s (120 k-points, spin-polarised, light settings) and 16 s (375 k-points) on 16 vCPUs (AMD EPYC).", "r²SCAN relaxation, 2 runs (13 atoms): 15 s (160 k-points, 5 steps) and 27 s (375 k-points, 4 steps) on 16 vCPUs (AMD EPYC).", "r²SCAN single point with band energies (13 atoms, 192 k-points, bands at 243 k-points): 20 s on 16 vCPUs (AMD EPYC).", "Together these used 26 vCPU-minutes."]}}